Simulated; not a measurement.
{"material": "PtSb on InP(110)", "family": "metallic compounds on III–V and II–VI semiconductors", "design": {"semiconductor": "InP", "face": "(110)", "contact": "PtSb"}, "name": "PtSb on InP(110)", "semiconductor": "InP", "semiconductor_face": "(110)", "contact": "PtSb", "contact_structure": "relaxed from COD 1538731", "contact_space_group": "P6_3/mmc", "spin": "none, so any magnetic order is left out", "terminating_element": null, "segregated_element": null, "method": "Periodic cells of alternating semiconductor and contact, each with two interfaces and its own orientation of the contact, which takes the strain. The learned potential PET-MAD chose each cell's endings and arrangement. Our DFT code then relaxed all but the semiconductor's middle in r²SCAN (PAW, 480 eV). A barrier joins r²SCAN's Fermi level to the bulk's HSE06 band edges through the electrostatic potential in that middle, with spin–orbit coupling in the valence edge. It and the interface energy are means of the cell's two interfaces. The interface energy is against the bulk semiconductor and the strained contact, whose strain energy is the learned potential's, at the chemical potentials given, which are in the middle of any range that is left free, and against the pure element for any added atoms. That with no reservoir has each cell at the potentials that favour it least, of those that the two crystals allow. A relaxation has settled once its forces are under 0.12 eV/Å and the next step promises under 0.03 eV, or once they are under 0.35 eV/Å and two steps have gained under 0.03 eV.", "check_against_measurements": {"summary": "This method failed its comparison with measurements on such contacts. Against 47 published barriers of cleanly laid contacts on III–V crystals, nearly all pure metals and two on an antimony-covered face, it was 0.30 eV off (root mean square), and 0.19 eV too low on average. The difference between two contacts on one crystal was 0.22 eV off, which is worse than the 0.17 eV of predicting none, though the difference between two semiconductors under one metal did beat that. These compounds, the ordered alloys and interface energies are unchecked. So these values are this method's, and aren't known to be a real contact's.", "properties": {}}, "notes": ["every interface is clean and at 0 K; the search lets the outer 3 to 4 Å of each crystal mix, which for a reactive metal can take up most or all of the contact, as that may be only 11 Å thick", "the search is short and can miss the lowest arrangement, and the barriers have no image lowering or band bending", "the k-mesh is shifted to leave out the zone's centre, so states at a band's very edge aren't sampled; a negative barrier means that the Fermi level lies in the band, and its size is rough", "VASP supplied the band edges' small steps from the k-mesh to the true extrema, and the spin–orbit shift"], "electron_barrier_eV": 0.41, "hole_barrier_eV": 0.92, "hse06_band_gap_eV": 1.34, "interface_energy_J_per_m2": 0.25, "interface_energy_with_no_reservoir_J_per_m2": 0.62, "values_are": "means over the cells", "cells_without_a_result": 0, "barrier_standard_error_eV": 0.2, "barrier_standard_error_is": "from these cells' scatter", "chemical_potentials_against_the_elements_eV": {"In": -0.38, "P": -0.38, "Pt": -0.43, "Sb": -0.43}, "cells": [{"contact_face": "(10-10)", "contact_strains_percent": [6.8, -0.1], "area_angstrom2": 49.3, "formula": "In24P22Pt20Sb16", "electron_barrier_eV": 0.61, "hole_barrier_eV": 0.72, "interface_energy_J_per_m2": 0.16, "rough_electron_barriers_at_the_semiconductors_upper_and_lower_faces_from_the_field_in_its_middle_eV": [0.96, 0.27], "k_mesh": [4, 4, 1], "largest_force_eV_per_angstrom": 0.055, "relaxation_settled": true, "thickest_mixed_layer_angstrom": 0.0, "contact_atoms": 36, "contact_atoms_over_3.6_angstrom_from_the_semiconductors": 26, "structure_from_the_learned_potential": {"lattice_angstrom": [[4.174, 5.904, 0.0], [-4.174, 5.904, 0.0], [2.055, 1.316, 39.23]], "species": ["Sb", "Sb", "Sb", "Sb", "Pt", "Pt", "Pt", "Pt", "In", "In", "P", "P", "P", "P", "In", "In", "In", "P", "In", "P", "In", "In", "P", "P", "In", "In", "P", "P", "In", "In", "P", "P", "In", "In", "P", "P", "In", "In", "P", "P", "In", "In", "P", "P", "In", "In", "P", "P", "P", "P", "In", "In", "In", "In", "Pt", "Pt", "Pt", "Pt", "Sb", "Sb", "Sb", "Sb", "Pt", "Pt", "Pt", "Pt", "Sb", "Sb", "Sb", "Sb", "Pt", "Pt", "Pt", "Pt", "Sb", "Sb", "Sb", "Sb", "Pt", "Pt", "Pt", "Pt"], "cartesian_positions_angstrom": [[2.11, 4.951, -15.512], [-2.078, 4.932, -15.511], [0.002, 7.846, -14.491], [0.024, 1.97, -14.205], [-2.256, 3.454, -13.19], [2.283, 3.489, -13.19], [1.96, 6.36, -13.119], [-1.927, 6.326, -13.121], [0.02, 4.727, -12.05], [0.016, 11.045, -11.979], [-1.162, 7.867, -11.523], [1.164, 7.864, -11.51], [0.007, 4.293, -9.48], [0.005, 10.507, -9.401], [-1.98, 8.892, -9.285], [1.99, 8.897, -9.279], [0.004, 5.825, -7.374], [-2.039, 7.352, -7.277], [0.003, 0.064, -7.278], [2.048, 7.353, -7.276], [-2.087, 8.855, -5.218], [-2.087, 2.952, -5.218], [0.0, 10.331, -5.218], [0.0, 4.428, -5.218], [-4.174, 5.904, -3.131], [0.0, 5.904, -3.131], [-2.087, 7.38, -3.131], [2.087, 7.38, -3.131], [-2.087, 8.855, -1.044], [-2.087, 2.952, -1.044], [0.0, 10.331, -1.044], [0.0, 4.428, -1.044], [-4.174, 5.904, 1.044], [0.0, 5.904, 1.044], [-2.087, 7.38, 1.044], [2.087, 7.38, 1.044], [-2.087, 8.855, 3.131], [-2.087, 2.952, 3.131], [0.0, 10.331, 3.131], [0.0, 4.428, 3.131], [-4.174, 5.904, 5.218], [0.0, 5.904, 5.218], [-2.087, 7.38, 5.218], [2.087, 7.38, 5.218], [2.083, 3.004, 7.256], [-2.092, 3.004, 7.256], [-0.004, 10.377, 7.36], [-0.004, 4.473, 7.36], [-2.095, 7.335, 9.241], [2.08, 7.335, 9.241], [-0.008, 11.76, 9.612], [-0.009, 5.856, 9.612], [-2.097, 3.08, 11.152], [2.077, 3.081, 11.151], [-0.011, 10.492, 12.032], [-0.011, 4.588, 12.032], [-0.013, 1.632, 12.434], [-0.014, 7.536, 12.434], [2.076, 6.007, 13.216], [-2.098, 6.005, 13.215], [-0.017, 3.272, 14.487], [-0.02, 9.176, 14.487], [-2.102, 7.665, 15.57], [2.073, 7.664, 15.569], [-2.111, 4.724, 15.616], [2.063, 4.728, 15.617], [-0.017, 6.228, 16.73], [-0.016, 0.326, 16.73], [2.07, 3.282, 17.939], [-2.105, 3.283, 17.951], [-0.015, 1.823, 19.05], [-0.015, 7.724, 19.048], [-0.024, 10.678, 19.101], [-0.028, 4.775, 19.104], [-2.105, 6.305, 20.204], [2.069, 6.203, 20.2], [-0.02, 3.29, 21.427], [-0.012, 9.193, 21.425], [2.074, 7.659, 22.491], [-2.097, 7.761, 22.617], [2.065, 4.738, 22.63], [-2.112, 4.823, 22.5]]}, "structure_relaxed_in_r2scan": {"lattice_angstrom": [[4.174, 5.904, 0.0], [-4.174, 5.904, 0.0], [2.06, 1.333, 39.24]], "species": ["Sb", "Sb", "Sb", "Sb", "Pt", "Pt", "Pt", "Pt", "In", "In", "P", "P", "P", "P", "In", "In", "In", "P", "In", "P", "In", "In", "P", "P", "In", "In", "P", "P", "In", "In", "P", "P", "In", "In", "P", "P", "In", "In", "P", "P", "In", "In", "P", "P", "In", "In", "P", "P", "P", "P", "In", "In", "In", "In", "Pt", "Pt", "Pt", "Pt", "Sb", "Sb", "Sb", "Sb", "Pt", "Pt", "Pt", "Pt", "Sb", "Sb", "Sb", "Sb", "Pt", "Pt", "Pt", "Pt", "Sb", "Sb", "Sb", "Sb", "Pt", "Pt", "Pt", "Pt"], "cartesian_positions_angstrom": [[2.099, 4.93, -15.487], [-2.081, 4.932, -15.488], [0.016, 7.817, -14.525], [0.004, 1.946, -14.243], [-2.274, 3.479, -13.174], [2.293, 3.462, -13.179], [1.938, 6.337, -13.113], [-1.923, 6.356, -13.122], [0.006, 4.732, -12.052], [0.009, 11.037, -11.987], [-1.149, 7.862, -11.499], [1.179, 7.864, -11.506], [0.007, 4.283, -9.501], [0.008, 10.522, -9.407], [-1.969, 8.891, -9.271], [1.984, 8.89, -9.272], [0.004, 5.818, -7.373], [-2.038, 7.353, -7.272], [0.004, 0.064, -7.269], [2.046, 7.353, -7.272], [-2.087, 8.855, -5.218], [-2.087, 2.952, -5.218], [0.0, 10.331, -5.218], [0.0, 4.428, -5.218], [-4.174, 5.904, -3.131], [0.0, 5.904, -3.131], [-2.087, 7.38, -3.131], [2.087, 7.38, -3.131], [-2.087, 8.855, -1.044], [-2.087, 2.952, -1.044], [0.0, 10.331, -1.044], [0.0, 4.428, -1.044], [-4.174, 5.904, 1.044], [0.0, 5.904, 1.044], [-2.087, 7.38, 1.044], [2.087, 7.38, 1.044], [-2.087, 8.855, 3.131], [-2.087, 2.952, 3.131], [0.0, 10.331, 3.131], [0.0, 4.428, 3.131], [-4.174, 5.904, 5.218], [0.0, 5.904, 5.218], [-2.087, 7.38, 5.218], [2.087, 7.38, 5.218], [2.083, 3.009, 7.242], [-2.092, 3.009, 7.242], [-0.004, 10.382, 7.35], [-0.004, 4.478, 7.349], [-2.096, 7.342, 9.239], [2.079, 7.342, 9.24], [-0.008, 11.753, 9.609], [-0.009, 5.849, 9.608], [-2.099, 3.073, 11.16], [2.075, 3.072, 11.16], [-0.011, 10.511, 12.028], [-0.013, 4.608, 12.027], [-0.012, 1.611, 12.457], [-0.014, 7.515, 12.457], [2.074, 6.047, 13.255], [-2.1, 6.042, 13.255], [-0.016, 3.272, 14.476], [-0.011, 9.176, 14.476], [-2.102, 7.652, 15.615], [2.072, 7.649, 15.612], [-2.101, 4.72, 15.636], [2.073, 4.72, 15.63], [-0.014, 6.233, 16.745], [-0.015, 0.328, 16.745], [2.07, 3.27, 17.924], [-2.103, 3.268, 17.936], [-0.027, 1.813, 19.069], [-0.003, 7.716, 19.069], [-0.003, 10.676, 19.105], [-0.032, 4.775, 19.105], [-2.104, 6.274, 20.226], [2.071, 6.172, 20.218], [-0.035, 3.297, 21.421], [-0.002, 9.2, 21.421], [2.068, 7.635, 22.49], [-2.104, 7.756, 22.625], [2.069, 4.717, 22.648], [-2.108, 4.834, 22.535]]}}, {"contact_face": "(10-10)", "contact_strains_percent": [6.8, -0.1], "area_angstrom2": 73.9, "formula": "In39P39Pt31Sb24", "electron_barrier_eV": 0.22, "hole_barrier_eV": 1.12, "interface_energy_J_per_m2": 0.35, "k_mesh": [4, 4, 1], "largest_force_eV_per_angstrom": 0.078, "relaxation_settled": true, "thickest_mixed_layer_angstrom": 0.0, "contact_atoms": 55, "contact_atoms_over_3.6_angstrom_from_the_semiconductors": 36, "structure_from_the_learned_potential": {"lattice_angstrom": [[4.174, 5.904, 0.0], [-8.349, 5.904, 0.0], [-5.476, 1.074, 42.41]], "species": ["Sb", "Sb", "Sb", "Sb", "Sb", "Sb", "Pt", "Pt", "Pt", "Pt", "Pt", "Pt", "Pt", "P", "In", "P", "P", "In", "In", "In", "P", "In", "In", "P", "P", "P", "P", "In", "In", "P", "In", "In", "In", "In", "P", "P", "P", "In", "In", "In", "P", "P", "P", "In", "In", "In", "P", "P", "P", "In", "In", "In", "P", "P", "P", "In", "In", "In", "P", "P", "P", "In", "In", "In", "P", "P", "P", "P", "In", "In", "P", "In", "P", "In", "In", "P", "P", "In", "P", "P", "P", "In", "In", "P", "In", "In", "P", "In", "P", "In", "P", "Pt", "Pt", "Pt", "Pt", "Pt", "Pt", "Sb", "Sb", "Sb", "Sb", "Sb", "Sb", "Pt", "Pt", "Pt", "Pt", "Pt", "Pt", "Sb", "Sb", "Sb", "Sb", "Sb", "Sb", "Pt", "Pt", "Pt", "Pt", "Pt", "Pt", "Sb", "Sb", "Sb", "Sb", "Sb", "Sb", "Pt", "Pt", "Pt", "Pt", "Pt", "Pt"], "cartesian_positions_angstrom": [[0.606, 3.008, -15.6], [-6.636, 4.831, -15.554], [-0.901, 6.928, -15.597], [2.333, 6.031, -14.543], [-4.593, 7.488, -14.297], [-2.358, 4.008, -14.296], [-4.86, 3.879, -13.722], [-2.202, 6.441, -13.201], [2.283, 3.784, -13.182], [-3.347, 9.44, -13.153], [0.496, 7.391, -13.08], [-0.323, 2.691, -13.037], [-6.339, 5.993, -12.784], [-1.55, 8.364, -12.037], [-0.02, 5.1, -11.901], [-6.746, 7.96, -11.804], [-1.858, 1.666, -11.604], [-4.008, 5.488, -11.573], [3.778, 5.407, -11.529], [-2.025, 8.897, -9.477], [-0.015, 4.498, -9.398], [-2.038, 2.933, -9.383], [1.969, 2.888, -9.357], [-4.108, 4.442, -9.292], [-4.218, 10.189, -9.284], [-2.061, 7.42, -7.363], [2.102, 7.372, -7.299], [-4.199, 11.767, -7.294], [0.003, 5.932, -7.294], [-6.292, 7.327, -7.291], [-4.145, 5.959, -7.26], [-2.087, 8.855, -5.218], [-6.262, 8.855, -5.218], [-2.087, 2.952, -5.218], [-4.174, 4.428, -5.218], [-4.174, 10.331, -5.218], [0.0, 4.428, -5.218], [-4.174, 5.904, -3.131], [-4.174, 11.807, -3.131], [0.0, 5.904, -3.131], [-2.087, 7.38, -3.131], [-6.262, 7.38, -3.131], [2.087, 7.38, -3.131], [-2.087, 8.855, -1.044], [-6.262, 8.855, -1.044], [-2.087, 2.952, -1.044], [-4.174, 4.428, -1.044], [-4.174, 10.331, -1.044], [0.0, 4.428, -1.044], [-4.174, 5.904, 1.044], [-8.349, 5.904, 1.044], [0.0, 5.904, 1.044], [-2.087, 7.38, 1.044], [-6.262, 7.38, 1.044], [2.087, 7.38, 1.044], [-2.087, 8.855, 3.131], [-6.262, 8.855, 3.131], [-2.087, 2.952, 3.131], [-4.174, 4.428, 3.131], [-4.174, 10.331, 3.131], [0.0, 4.428, 3.131], [-4.174, 5.904, 5.218], [-8.349, 5.904, 5.218], [0.0, 5.904, 5.218], [-2.087, 7.38, 5.218], [-6.262, 7.38, 5.218], [2.087, 7.38, 5.218], [-4.187, 4.389, 7.27], [-6.256, 8.864, 7.294], [-2.114, 8.848, 7.299], [0.001, 4.426, 7.308], [-2.086, 2.947, 7.318], [-4.178, 10.348, 7.325], [-4.208, 5.838, 9.349], [0.003, 5.94, 9.362], [-2.136, 7.321, 9.368], [-6.24, 7.377, 9.376], [-0.003, 0.052, 9.393], [-2.093, 1.497, 9.449], [-4.21, 4.284, 11.358], [0.007, 4.387, 11.378], [-2.211, 8.825, 11.407], [-6.219, 8.871, 11.443], [-4.192, 10.423, 11.486], [-2.063, 2.891, 11.614], [-4.569, 5.455, 13.574], [-6.072, 7.622, 13.671], [0.011, 5.311, 13.72], [-2.515, 8.002, 13.864], [-4.179, 11.014, 14.006], [-1.629, 2.437, 14.166], [-2.191, 6.064, 14.966], [-4.484, 8.559, 15.13], [0.415, 1.627, 15.168], [1.938, 6.301, 15.198], [-1.895, 9.764, 15.229], [-3.279, 3.629, 15.22], [1.626, 3.875, 16.314], [-0.316, 7.543, 16.321], [-5.953, 6.129, 16.547], [-2.289, 4.921, 17.494], [-0.872, 1.077, 17.598], [-3.536, 8.997, 17.627], [2.636, 4.452, 18.782], [-2.962, 2.512, 18.694], [-4.286, 6.51, 18.68], [-0.14, 3.583, 18.611], [-1.521, 7.446, 18.738], [-7.199, 5.515, 18.838], [-6.446, 7.954, 19.868], [0.534, 5.966, 19.849], [-4.999, 4.044, 19.823], [-4.396, 10.895, 21.143], [-1.532, 3.06, 21.013], [-2.953, 6.961, 21.049], [1.912, 6.502, 22.222], [-3.627, 4.504, 22.163], [-5.079, 8.447, 22.215], [-0.838, 5.491, 22.201], [-2.274, 9.406, 22.168], [0.49, 1.587, 22.219], [1.25, 4.048, 23.402], [-0.175, 7.976, 23.344], [-5.767, 5.956, 23.245], [-0.865, 1.031, 24.579], [-2.246, 5.016, 24.529], [-3.673, 8.953, 24.535], [-2.923, 2.517, 25.699], [-4.383, 6.482, 25.582], [2.609, 4.558, 25.762], [-1.57, 7.578, 25.704], [-7.073, 5.439, 25.591], [-0.216, 3.496, 25.655]]}, "structure_relaxed_in_r2scan": {"lattice_angstrom": [[4.174, 5.904, 0.0], [-8.349, 5.904, 0.0], [-5.479, 1.075, 42.398]], "species": ["Sb", "Sb", "Sb", "Sb", "Sb", "Sb", "Pt", "Pt", "Pt", "Pt", "Pt", "Pt", "Pt", "P", "In", "P", "P", "In", "In", "In", "P", "In", "In", "P", "P", "P", "P", "In", "In", "P", "In", "In", "In", "In", "P", "P", "P", "In", "In", "In", "P", "P", "P", "In", "In", "In", "P", "P", "P", "In", "In", "In", "P", "P", "P", "In", "In", "In", "P", "P", "P", "In", "In", "In", "P", "P", "P", "P", "In", "In", "P", "In", "P", "In", "In", "P", "P", "In", "P", "P", "P", "In", "In", "P", "In", "In", "P", "In", "P", "In", "P", "Pt", "Pt", "Pt", "Pt", "Pt", "Pt", "Sb", "Sb", "Sb", "Sb", "Sb", "Sb", "Pt", "Pt", "Pt", "Pt", "Pt", "Pt", "Sb", "Sb", "Sb", "Sb", "Sb", "Sb", "Pt", "Pt", "Pt", "Pt", "Pt", "Pt", "Sb", "Sb", "Sb", "Sb", "Sb", "Sb", "Pt", "Pt", "Pt", "Pt", "Pt", "Pt"], "cartesian_positions_angstrom": [[0.663, 3.008, -15.61], [-6.671, 4.835, -15.528], [-0.877, 6.898, -15.592], [2.386, 6.084, -14.501], [-4.566, 7.505, -14.407], [-2.362, 4.01, -14.301], [-4.862, 3.852, -13.701], [-2.216, 6.432, -13.2], [2.276, 3.803, -13.182], [-3.356, 9.427, -13.153], [0.501, 7.386, -13.047], [-0.367, 2.616, -13.072], [-6.36, 6.033, -12.878], [-1.58, 8.341, -12.031], [-0.03, 5.056, -11.94], [-6.753, 7.97, -11.826], [-1.874, 1.623, -11.555], [-4.077, 5.514, -11.594], [3.796, 5.383, -11.522], [-2.014, 8.897, -9.487], [-0.016, 4.505, -9.405], [-2.04, 2.956, -9.367], [1.952, 2.884, -9.37], [-4.116, 4.462, -9.305], [-4.223, 10.173, -9.281], [-2.062, 7.428, -7.362], [2.097, 7.374, -7.295], [-4.201, 11.766, -7.3], [-0.003, 5.931, -7.3], [-6.298, 7.335, -7.29], [-4.147, 5.966, -7.263], [-2.087, 8.855, -5.218], [-6.262, 8.855, -5.218], [-2.087, 2.952, -5.218], [-4.174, 4.428, -5.218], [-4.174, 10.331, -5.218], [0.0, 4.428, -5.218], [-4.174, 5.904, -3.131], [-4.174, 11.807, -3.131], [0.0, 5.904, -3.131], [-2.087, 7.38, -3.131], [-6.262, 7.38, -3.131], [2.087, 7.38, -3.131], [-2.087, 8.855, -1.044], [-6.262, 8.855, -1.044], [-2.087, 2.952, -1.044], [-4.174, 4.428, -1.044], [-4.174, 10.331, -1.044], [0.0, 4.428, -1.044], [-4.174, 5.904, 1.044], [-8.349, 5.904, 1.044], [0.0, 5.904, 1.044], [-2.087, 7.38, 1.044], [-6.262, 7.38, 1.044], [2.087, 7.38, 1.044], [-2.087, 8.855, 3.131], [-6.262, 8.855, 3.131], [-2.087, 2.952, 3.131], [-4.174, 4.428, 3.131], [-4.174, 10.331, 3.131], [0.0, 4.428, 3.131], [-4.174, 5.904, 5.218], [-8.349, 5.904, 5.218], [0.0, 5.904, 5.218], [-2.087, 7.38, 5.218], [-6.262, 7.38, 5.218], [2.087, 7.38, 5.218], [-4.193, 4.393, 7.269], [-6.256, 8.864, 7.301], [-2.119, 8.84, 7.317], [-0.001, 4.435, 7.302], [-2.085, 2.953, 7.317], [-4.177, 10.352, 7.326], [-4.214, 5.835, 9.357], [-0.009, 5.955, 9.354], [-2.152, 7.338, 9.397], [-6.245, 7.381, 9.377], [-0.002, 0.043, 9.41], [-2.09, 1.494, 9.426], [-4.228, 4.265, 11.361], [0.0, 4.408, 11.364], [-2.25, 8.828, 11.465], [-6.215, 8.897, 11.431], [-4.206, 10.46, 11.537], [-2.055, 2.897, 11.573], [-4.555, 5.398, 13.597], [-6.074, 7.576, 13.622], [-0.02, 5.412, 13.676], [-2.596, 7.972, 13.927], [-4.249, 10.992, 14.103], [-1.574, 2.378, 14.092], [-2.19, 6.046, 15.025], [-4.557, 8.494, 15.187], [0.453, 1.637, 15.156], [1.865, 6.37, 15.234], [-1.899, 9.744, 15.236], [-3.211, 3.537, 15.164], [1.552, 3.935, 16.37], [-0.365, 7.596, 16.412], [-5.912, 6.152, 16.511], [-2.333, 4.88, 17.52], [-0.866, 1.092, 17.573], [-3.551, 8.954, 17.663], [2.708, 4.415, 18.786], [-2.957, 2.456, 18.724], [-4.364, 6.466, 18.737], [-0.136, 3.61, 18.578], [-1.555, 7.374, 18.807], [-7.197, 5.563, 18.791], [-6.455, 7.968, 19.873], [0.588, 5.95, 19.86], [-5.035, 3.986, 19.854], [-4.34, 10.921, 21.127], [-1.51, 3.084, 21.024], [-2.986, 6.922, 21.075], [1.996, 6.534, 22.236], [-3.648, 4.461, 22.154], [-5.082, 8.464, 22.193], [-0.792, 5.524, 22.169], [-2.318, 9.394, 22.212], [0.556, 1.588, 22.246], [1.266, 4.082, 23.388], [-0.189, 7.957, 23.314], [-5.703, 5.949, 23.265], [-0.794, 1.012, 24.584], [-2.224, 4.991, 24.479], [-3.704, 8.976, 24.546], [-2.916, 2.436, 25.589], [-4.318, 6.51, 25.577], [2.545, 4.594, 25.775], [-1.572, 7.62, 25.695], [-7.004, 5.41, 25.606], [-0.175, 3.429, 25.681]]}}], "notes_on_the_results": {"notes": ["the search could add or remove atoms at the chemical potentials given, as if from a reservoir, and the interface energy includes what that gained; had the two crystals been their only source, with pure elements left over, the same cells would give 0.62 J/m², or less if those elements reacted in turn"]}, "run_times": ["structure search with the learned potential PET-MAD, 2 runs (82 to 133 atoms): 554 to 990 s each on 16 vCPUs (AMD EPYC).", "r²SCAN relaxation in our DFT code, 2 runs (82 to 133 atoms): 76 to 175 s each on 16 vCPUs (AMD EPYC, Intel Xeon).", "r²SCAN single point in our DFT code (82 atoms): 471 s on 16 vCPUs (Intel Xeon).", "r²SCAN single point in our DFT code (133 atoms): 264 s on 16 vCPUs (AMD EPYC)."]}